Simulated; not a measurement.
{"formula": "CuAu6Ge", "space_group": "I4/mmm", "property": "plasma frequency and Fermi velocity", "method": {"name": "r²SCAN", "program": "The DFT code and BoltzTraP2 26.3.1", "known_error": "In our tests on 28 metals, its plasma frequencies missed the measured ones by 13% in the median and were mostly too high, most of all in the magnets Fe and FeSn, at 1.7 and 2.6 times the measured."}, "notes": ["BoltzTraP2 interpolated the bands from 2397 irreducible k-points. The sums over the Fermi surface are at 300 K, without spin–orbit coupling. The plasma frequency is Drude's, unscreened. All electrons are taken to have one mean free path λ, which isn't calculated. Correlations that make electrons heavier are left out."], "structure": {"cell": {"a": 4.15, "c": 15.565}, "sites": [["Cu", "2a", 0, 0, 0], ["Au", "4e", 0, 0, 0.2487], ["Au", "8g", 0, 0.5, 0.1162], ["Ge", "2b", 0, 0, 0.5]], "relaxed_in": "r²SCAN", "starting_structure": "a calculated one from the Alexandria database"}, "values": {"plasma_frequency_eV": 6.23, "rms_fermi_velocity_1e5_m_per_s": 9.02, "resistivity_times_mean_free_path_1e-16_ohm_m2": 12.3, "lowest_plasma_frequency_eV": 5.39, "highest_plasma_frequency_eV": 6.61, "resistivity_times_mean_free_path_along_best_axis_1e-16_ohm_m2": 11.1, "resistivity_times_mean_free_path_along_worst_axis_1e-16_ohm_m2": 15.8}, "ground_state": {"method": "r²SCAN", "program": "dft", "energy_above_hull_meV_per_atom": 77, "magnetic_order": "none"}, "notes_on_the_results": {"notes": ["The plasma frequency is 6.61 eV in the ab plane and 5.39 along c, with a root mean square of 6.23. On their own k-mesh, these sums have 0.31 states per eV and atom at the Fermi level.", "The resistivity times λ is 11.1 × 10⁻¹⁶ Ω m² in the ab plane and 15.8 along c, with a harmonic mean of 12.3."]}, "run_times": {"this_property": ["r²SCAN single point with band energies, 2 runs (8 atoms, 400 k-points): 20 s (bands at 60 k-points) and 31 s (bands at 161 k-points) on 4 vCPUs (AMD EPYC).", "r²SCAN single point with band energies, 9 runs (8 atoms, 400 k-points): from 10 s (bands at 320 k-points) to 19 s (bands at 799 k-points) on 16 vCPUs, summing to 2.1 min.", "BoltzTraP2, band interpolation and Boltzmann transport, 5 runs (8 atoms, 5 bands): from 16 s (60 irreducible k-points) to 65 s (2,397 irreducible k-points) on 4 vCPUs (AMD EPYC), summing to 2.3 min.", "Together these used 47 vCPU-minutes."]}}